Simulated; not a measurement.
{"formula": "VCoRuSn", "space_group": "F-43m", "property": "magnetic ground state among collinear orders", "method": {"name": "r²SCAN", "program": "dft", "known_error": "On metals of V to Ni other than oxides and halides in our tests, it told rightly whether a magnet has a net moment or is an antiferromagnet in 82 of 96, made strong magnets' net moments 14% too large on average, and gave moments to 13 of 22 that have no magnetic order. Its competing phases and elements may have used any of our builds. Put on one zero, their energies agreed within 0.13 meV per atom in nine of ten, but about one magnetic run in fifty ended in another state."}, "notes": ["The moments are spins alone, and a site's is that within a sphere whose radius is about 0.4 of its atom's shortest bond.", "The values with spin–orbit coupling rest on a further run, with no atom moved and the spins started along c. All the others leave it out.", "The polarisation is averaged over about 0.1 eV.", "Moments that are too large can reverse the polarisation's sign, as they do in iron.", "r²SCAN puts the magnetic metals Cr, Fe and Co too low in energy beside many of their compounds, so one that has been made can seem unstable, most of all where that element is among its competing phases.", "In our tests r²SCAN made most magnetic metals' net moments too large, a few by over half. A weak moment can be several times too large, and even a large one may not be real."], "caution": "Some of these results are doubtful; see the notes after them.", "structure": {"cell": {"a": 6.122}, "sites": [["V", "4a", 0, 0, 0], ["Co", "4c", 0.25, 0.25, 0.25], ["Ru", "4d", 0.75, 0.75, 0.75], ["Sn", "4b", 0.5, 0.5, 0.5]], "relaxed_in": "r²SCAN", "starting_structure": "a calculated one from the Alexandria database"}, "values": {"magnetic_order": "ferromagnetic", "kind_of_order_is_decided_in_this_method": true, "net_moment_μB_per_formula_unit": 2.01, "magnetisation_T": 0.41, "site_moments_μB": {"V": 0.56, "Co": 1.57}, "spin_polarisation_at_fermi_level_percent": 78, "with_spin_orbit": {"sizes_of_spin_moments_μB": {"V": 0.57, "Co": 1.57}, "net_spin_moment_μB_per_formula_unit": 2.01}, "without_it_on_the_same_k_points": {"sizes_of_spin_moments_μB": {"V": 0.56, "Co": 1.57}, "net_spin_moment_μB_per_formula_unit": 2.01}, "list_of_orders": [{"order": "parallel spins", "energy_meV_per_magnetic_atom": 0}, {"order": "spins opposed in 1/4 of the Co–V pairs at 2.65 Å, none of the V–V pairs at 4.33 Å and half of the Co–Co pairs at 4.33 Å", "energy_meV_per_magnetic_atom": 23}, {"order": "spins opposed in 1/4 of the Co–V pairs at 2.65 Å, half of the V–V pairs at 4.33 Å and half of the Co–Co pairs at 4.33 Å", "energy_meV_per_magnetic_atom": 31}]}, "ground_state": {"method": "r²SCAN", "program": "dft", "energy_above_hull_meV_per_atom": 31}, "notes_on_the_results": {"notes": ["By their coarse meshes of k-points, the list's energies can be several meV off.", "This is the lowest state found from nine collinear starts. The list's distances and energies, per V or Co atom, are from rougher runs with fewer k-points, on the structure relaxed from parallel spins. With the two compared states relaxed and with the full k-points, the best other state of short period (spins opposed in 1/4 of the Co–V pairs at 2.65 Å, half of V–V at 4.33 Å and half of Co–Co at 4.33 Å) lies 32 meV per V or Co atom higher. An order that turns over less often, as with two layers up and two down, or unevenly, as with one spin in four, lies closer to parallel spins, at +23 meV per V or Co atom in the rougher runs, but isn't counted as the best other state. At least one more order whose period is longer than the shortest in its direction lies closer too, and isn't counted either. The list leaves out further states, from +35 up.", "The minority spin has a gap of 0.37 eV, with the Fermi level within 0.05 eV of its lower edge."]}}